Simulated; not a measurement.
{"material": "amorphous SiO₂/largely crystalline HfO₂ with an oxide layer of 50% Y and 50% Zr", "family": "dipole layers between amorphous silica and largely crystalline hafnia", "design": {"dopant": "Y", "codopant": "Zr", "share": 50}, "added_cations_1e14_per_cm2": {"Y": 3.63, "Zr": 3.63}, "method": "Learned potentials made this structure. NEP89 quenched the two films, and PET-MAD relaxed them, and then, with every mass set to 25 u, melted the middle of the stack at 5000 K, held it at 3200 K for 4.5 ps, cooled it to 1400 K in 9 ps and then to 100 K, and relaxed it. r²SCAN at 500 eV (PAW, Γ point, dipole correction) then relaxed it for up to 12 steps, towards 0.12 eV/Å. Atoms tagged 0 stayed where the potentials put them, and those tagged 2 moved as one body. The undoped stacks' and crystalline oxides' values were calculated beforehand in the DFT code, with the same PAW files. A threshold shift is the vacuum step of a blank, which is the same stack with a layer of HfO₂, less this stack's.", "check_against_measurements": "This method missed its check: for six elements, differences between mean shifts were 0.32 V off, where 0.25 was allowed and predicting no change gives 0.44. That supports a large change's direction, and not its size. The other quantities are unchecked. Measured with Y alone, in other stacks: −0.14 V for 0.1 nm of its oxide, and −0.22 V for 0.7 nm (Zheng et al., IEEE Transactions on Electron Devices, 2022). No measured shift was compared for Zr.", "limits": "There is no silicon channel, gate metal or fixed charge, and the layer was put at the interface by hand. The potentials have no explicit long-range electrostatics. PET-MAD's energies favour large dipoles more than r²SCAN's do, so it probably exaggerates differences between layers. The slab's free faces can set its gap. The melt's height is fixed by an assumed volume for each oxide, which the added thickness mostly repeats.", "note": "This is one small glass. Its step scatters from glass to glass by 0.6 to 1.2 V, depending on the layer, so only the mean of many is a prediction. A state's shares are as the DFT code divides it among the atoms, and another division would give other shares.", "zero_of_the_shifts": "The blank only adds HfO₂ to HfO₂, which should shift nothing, yet its vacuum step lies 0.26 ± 0.05 V from that of the stack with no layer, for an unknown cause. So the zero of these shifts is unsure by about that much, and those from the blank were mostly more negative than the measured ones.", "threshold_shift_of_all_cells_V": {"mean": -0.286, "standard_error": 0.068, "cells": 128, "mean_from_the_stack_with_no_layer": -0.021}, "r2SCAN": {"vacuum_step_hafnia_less_silica_eV": -0.545, "slab_gap_eV": 3.797, "highest_filled_state_shares": {"O": 0.95, "Si": 0.0, "Hf": 0.04, "Y": 0.0, "Zr": 0.0}, "lowest_empty_state_shares": {"O": 0.36, "Si": 0.01, "Hf": 0.05, "Y": 0.02, "Zr": 0.56}, "threshold_shift_V": -1.145, "largest_force_left_eV_per_angstrom": 0.098, "dopants": {"Y": {"effective_coordination_number": 5.35, "oxygen_bond_angstrom": 2.266, "share_of_its_oxygens_on_Si": 0.15, "share_of_its_oxygens_on_Hf": 0.85}, "Zr": {"effective_coordination_number": 4.71, "oxygen_bond_angstrom": 2.054, "share_of_its_oxygens_on_Si": 0.35, "share_of_its_oxygens_on_Hf": 0.59}}, "Si_O_Si_bridges": 43, "oxygens_on_one_Si": 10, "O_O_bonds": 0}, "structure_from_the_learned_potentials": {"cell_angstrom": [10.5, 10.5, 29.0], "elements": "O O O O O O O O O Si O O Si Si O Si Si Si O O O O O O O Si O O O O O Si O O O O O O O O O O Si Si Si O Si O O O Si O O O Si Si O O Si Si Si O Si O Si Si O O Si O Si Si O Hf O O O O O O O Hf Hf O O O Hf Hf O Hf O O O Hf Hf O Hf O O O Hf O O O O O O Hf O O O O Hf O O Hf O Hf Hf O O O O Hf O Hf O O O O O Hf O Hf Hf O Hf Hf O Hf O Hf O O O O O O O O O O Y Zr Y O O Y Y Zr O O Zr O Zr O", "tags": "1001000100101011101011011101100011011110001100100000001011101111101100002221211212211121211222111111121212112122211111221221121112222212212221221111111111111111111111", "positions_angstrom": [[2.532, 2.476, 10.156], [7.977, 2.748, 6.756], [0.426, 9.484, 7.339], [1.859, 8.376, 10.502], [2.584, 2.646, 5.629], [4.185, 0.449, 6.09], [9.515, 9.741, 5.152], [5.017, 4.113, 13.275], [2.039, 4.202, 7.655], [7.746, 1.691, 7.952], [0.213, 9.453, 12.2], [6.371, 1.012, 7.495], [2.541, 1.07, 9.342], [0.568, 9.525, 5.712], [3.105, 5.817, 14.999], [5.326, 5.15, 9.542], [0.844, 5.002, 11.133], [9.56, 9.828, 8.126], [6.502, 10.47, 10.277], [1.297, 8.131, 5.215], [8.43, 6.135, 10.076], [4.032, 0.529, 9.597], [8.597, 4.931, 5.515], [7.616, 7.271, 12.356], [7.402, 2.275, 9.405], [2.154, 2.573, 11.708], [0.085, 3.268, 6.127], [7.209, 4.729, 11.978], [5.871, 6.406, 10.448], [8.351, 9.051, 7.371], [9.152, 0.88, 7.956], [5.559, 10.349, 6.748], [3.188, 2.073, 12.855], [10.339, 3.734, 10.675], [2.138, 6.81, 7.391], [1.34, 0.274, 10.043], [9.821, 9.28, 9.644], [6.363, 2.175, 11.869], [1.597, 5.593, 9.81], [9.245, 4.48, 8.099], [2.243, 1.184, 7.781], [7.773, 6.522, 7.466], [9.837, 2.536, 11.676], [3.264, 8.386, 11.312], [9.147, 3.828, 6.591], [1.614, 5.299, 5.332], [5.868, 3.728, 11.986], [8.038, 7.598, 5.129], [1.598, 0.23, 5.379], [6.657, 4.666, 8.726], [1.607, 3.85, 6.137], [4.051, 5.562, 8.649], [10.165, 6.702, 6.495], [6.602, 9.758, 5.608], [7.223, 1.382, 10.741], [1.216, 6.734, 6.056], [0.758, 1.827, 12.107], [3.428, 9.536, 12.48], [5.138, 9.852, 9.538], [2.69, 1.112, 6.212], [7.274, 6.199, 11.221], [0.095, 5.92, 12.189], [7.13, 7.771, 13.869], [4.532, 8.599, 10.342], [0.62, 9.439, 10.638], [8.066, 5.465, 8.646], [4.989, 3.995, 10.631], [8.793, 1.367, 11.238], [8.619, 6.443, 6.093], [5.19, 9.317, 7.98], [2.451, 5.576, 8.403], [8.099, 9.102, 5.759], [5.557, 3.885, 22.053], [4.087, 7.386, 23.441], [2.791, 2.139, 23.816], [8.06, 5.122, 17.517], [5.234, 9.135, 23.866], [4.712, 0.403, 18.0], [6.874, 5.579, 20.297], [8.086, 3.887, 21.863], [9.316, 7.511, 18.494], [6.673, 5.635, 22.344], [1.423, 2.138, 22.341], [3.85, 2.42, 19.528], [1.857, 0.442, 18.085], [6.566, 7.279, 18.29], [1.424, 9.137, 22.338], [10.31, 2.348, 14.757], [10.485, 2.135, 23.867], [6.004, 9.23, 18.246], [10.071, 6.404, 15.731], [2.792, 9.14, 23.813], [2.79, 5.641, 23.815], [4.087, 0.385, 23.443], [8.113, 0.774, 19.736], [6.958, 8.784, 16.428], [0.346, 1.844, 18.456], [8.911, 2.536, 18.868], [1.281, 0.774, 14.674], [9.384, 3.221, 13.062], [2.443, 3.933, 19.713], [2.837, 7.387, 21.856], [7.433, 0.223, 17.939], [5.232, 5.635, 23.866], [9.905, 9.33, 16.213], [8.041, 5.638, 23.82], [1.254, 3.828, 14.828], [8.138, 10.344, 15.871], [0.307, 3.888, 22.054], [1.78, 9.033, 20.11], [0.308, 7.388, 22.053], [10.485, 9.137, 23.866], [9.338, 7.387, 23.446], [4.637, 0.107, 15.21], [6.668, 2.041, 20.278], [8.092, 3.144, 17.049], [1.952, 7.212, 17.905], [3.216, 3.92, 14.156], [4.086, 3.884, 23.444], [8.087, 0.387, 21.862], [1.373, 2.154, 20.207], [8.043, 2.139, 23.821], [8.088, 7.386, 21.862], [5.189, 1.645, 16.479], [1.561, 5.716, 20.267], [6.674, 2.137, 22.346], [7.097, 9.188, 20.066], [9.297, 0.641, 14.256], [3.77, 2.677, 15.538], [2.837, 0.387, 21.857], [5.559, 0.387, 22.054], [9.34, 0.386, 23.445], [0.308, 0.387, 22.05], [1.422, 5.638, 22.34], [2.935, 7.22, 19.664], [5.234, 2.136, 23.871], [6.675, 9.136, 22.343], [3.224, 0.359, 19.514], [5.561, 7.386, 22.053], [9.337, 3.886, 23.448], [8.042, 9.139, 23.819], [7.842, 7.21, 19.791], [2.834, 3.887, 21.859], [10.484, 5.637, 23.868], [1.296, 3.739, 18.012], [9.955, 0.148, 19.227], [7.085, 1.625, 15.749], [4.249, 8.86, 19.343], [5.535, 7.96, 13.966], [2.155, 8.844, 14.613], [3.329, 7.007, 12.179], [9.036, 3.818, 15.427], [0.531, 8.981, 18.2], [3.598, 7.544, 14.04], [9.257, 5.343, 13.83], [2.053, 4.18, 12.042], [6.091, 3.174, 17.514], [1.328, 5.484, 16.556], [5.688, 3.874, 19.524], [3.14, 0.297, 14.049], [7.532, 6.467, 14.788], [8.158, 8.98, 14.18], [8.269, 6.885, 16.721], [9.786, 1.711, 16.635], [0.086, 9.604, 14.208], [3.926, 5.328, 19.322]]}, "structure_after_r2SCAN": {"cell_angstrom": [10.5, 10.5, 29.0], "elements": "O O O O O O O O O Si O O Si Si O Si Si Si O O O O O O O Si O O O O O Si O O O O O O O O O O Si Si Si O Si O O O Si O O O Si Si O O Si Si Si O Si O Si Si O O Si O Si Si O Hf O O O O O O O Hf Hf O O O Hf Hf O Hf O O O Hf Hf O Hf O O O Hf O O O O O O Hf O O O O Hf O O Hf O Hf Hf O O O O Hf O Hf O O O O O Hf O Hf Hf O Hf Hf O Hf O Hf O O O O O O O O O O Y Zr Y O O Y Y Zr O O Zr O Zr O", "tags": "1001000100101011101011011101100011011110001100100000001011101111101100002221211212211121211222111111121212112122211111221221121112222212212221221111111111111111111111", "positions_angstrom": [[2.539, 2.452, 10.168], [7.977, 2.748, 6.756], [0.426, 9.484, 7.339], [1.856, 8.362, 10.456], [2.584, 2.646, 5.629], [4.185, 0.449, 6.09], [9.515, 9.741, 5.152], [4.999, 4.091, 13.263], [2.039, 4.202, 7.655], [7.746, 1.691, 7.952], [0.214, 9.412, 12.185], [6.371, 1.012, 7.495], [2.528, 1.054, 9.346], [0.568, 9.525, 5.712], [3.066, 5.771, 15.002], [5.321, 5.141, 9.541], [0.836, 4.982, 11.118], [9.56, 9.828, 8.126], [6.49, 10.465, 10.266], [1.297, 8.131, 5.215], [8.426, 6.133, 10.072], [4.013, 0.496, 9.598], [8.597, 4.931, 5.515], [7.584, 7.267, 12.338], [7.387, 2.279, 9.398], [2.15, 2.566, 11.716], [0.085, 3.268, 6.127], [7.197, 4.719, 11.96], [5.861, 6.395, 10.442], [8.351, 9.051, 7.371], [9.152, 0.88, 7.956], [5.559, 10.349, 6.748], [3.164, 2.06, 12.878], [10.335, 3.714, 10.646], [2.138, 6.81, 7.391], [1.316, 0.262, 10.031], [9.81, 9.262, 9.635], [6.369, 2.168, 11.862], [1.587, 5.588, 9.799], [9.245, 4.48, 8.099], [2.243, 1.184, 7.781], [7.773, 6.522, 7.466], [9.833, 2.516, 11.646], [3.25, 8.364, 11.287], [9.147, 3.828, 6.591], [1.614, 5.299, 5.332], [5.861, 3.717, 11.977], [8.038, 7.598, 5.129], [1.598, 0.23, 5.379], [6.657, 4.666, 8.726], [1.607, 3.85, 6.137], [4.051, 5.562, 8.649], [10.165, 6.702, 6.495], [6.602, 9.758, 5.608], [7.219, 1.374, 10.731], [1.216, 6.734, 6.056], [0.751, 1.818, 12.099], [3.4, 9.538, 12.417], [5.128, 9.834, 9.542], [2.69, 1.112, 6.212], [7.264, 6.19, 11.21], [0.071, 5.896, 12.166], [7.092, 7.73, 13.855], [4.533, 8.568, 10.33], [0.612, 9.415, 10.625], [8.066, 5.465, 8.646], [4.984, 3.981, 10.622], [8.794, 1.346, 11.198], [8.619, 6.443, 6.093], [5.19, 9.317, 7.98], [2.451, 5.576, 8.403], [8.099, 9.102, 5.759], [5.524, 3.748, 22.014], [4.054, 7.248, 23.401], [2.758, 2.002, 23.776], [8.083, 5.057, 17.488], [5.2, 8.998, 23.827], [4.671, 0.29, 17.986], [6.817, 5.462, 20.254], [8.053, 3.75, 21.824], [9.282, 7.428, 18.458], [6.64, 5.498, 22.305], [1.39, 2.001, 22.302], [3.805, 2.3, 19.479], [1.82, 0.322, 18.035], [6.548, 7.168, 18.238], [1.391, 9.0, 22.299], [10.286, 2.283, 14.72], [10.452, 1.998, 23.828], [5.963, 9.116, 18.216], [10.048, 6.36, 15.676], [2.759, 9.003, 23.774], [2.757, 5.504, 23.775], [4.054, 0.248, 23.404], [8.074, 0.649, 19.702], [6.928, 8.697, 16.393], [0.309, 1.726, 18.414], [8.886, 2.423, 18.844], [1.253, 0.712, 14.644], [9.36, 3.18, 13.031], [2.391, 3.807, 19.673], [2.804, 7.25, 21.817], [7.368, 0.129, 17.904], [5.199, 5.498, 23.827], [9.87, 9.266, 16.182], [8.008, 5.501, 23.781], [1.248, 3.756, 14.793], [8.101, 10.284, 15.841], [0.274, 3.751, 22.015], [1.741, 8.909, 20.067], [0.275, 7.25, 22.014], [10.452, 9.0, 23.827], [9.305, 7.25, 23.407], [4.594, 0.103, 15.182], [6.628, 1.905, 20.24], [8.087, 3.08, 17.04], [1.91, 7.1, 17.865], [3.224, 3.872, 14.192], [4.053, 3.747, 23.405], [8.054, 0.25, 21.822], [1.334, 2.019, 20.163], [8.01, 2.002, 23.782], [8.055, 7.249, 21.823], [5.174, 1.581, 16.504], [1.515, 5.588, 20.224], [6.641, 2.0, 22.307], [7.054, 9.061, 20.025], [9.271, 0.581, 14.226], [3.797, 2.719, 15.619], [2.804, 0.25, 21.818], [5.526, 0.25, 22.015], [9.306, 0.248, 23.405], [0.275, 0.25, 22.011], [1.389, 5.501, 22.301], [2.889, 7.087, 19.629], [5.2, 1.999, 23.831], [6.642, 8.999, 22.304], [3.173, 0.23, 19.475], [5.528, 7.249, 22.014], [9.304, 3.749, 23.408], [8.009, 9.002, 23.78], [7.8, 7.076, 19.748], [2.801, 3.75, 21.82], [10.451, 5.5, 23.829], [1.246, 3.623, 17.975], [9.911, 0.033, 19.173], [7.055, 1.562, 15.733], [4.204, 8.718, 19.291], [5.494, 7.924, 13.945], [2.135, 8.79, 14.571], [3.304, 6.986, 12.157], [9.028, 3.751, 15.403], [0.497, 8.87, 18.159], [3.562, 7.469, 14.033], [9.246, 5.291, 13.822], [2.043, 4.171, 12.023], [6.098, 3.098, 17.52], [1.27, 5.389, 16.538], [5.633, 3.749, 19.526], [3.108, 0.236, 14.006], [7.505, 6.418, 14.752], [8.114, 8.944, 14.159], [8.23, 6.829, 16.692], [9.759, 1.635, 16.594], [0.064, 9.544, 14.198], [3.867, 5.205, 19.276]]}, "run_times": ["melt and quench of 2 cells with the learned potential PET-MAD, 64 runs (166 atoms): 2,063 to 6,118 s each on 4 vCPUs (AMD EPYC, Intel Xeon).", "r²SCAN relaxation, 128 runs (166 atoms): 125 to 1,102 s each on 16 vCPUs (AMD EPYC, Intel Xeon).", "HSE06 single point, 4 runs (166 atoms): 423 to 1,475 s each on 16 vCPUs (AMD EPYC, Intel Xeon)."]}